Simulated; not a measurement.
{"formula": "SrZrO3", "space_group": "P4/mbm", "property": "elastic stiffness", "method": {"name": "r²SCAN, from the stresses under strains of about 1% with the atoms relaxed, at 0 K", "program": "dft", "known_error": "In our tests of r²SCAN on semiconductors and insulators without moments, the bulk modulus was typically 6% from the measured one (167 crystals), and the shear modulus 4%, mostly too high (57)."}, "notes": ["The constants are the independent ones, in Voigt's notation, with x along a and y in the plane of a and b.", "The first three moduli are a polycrystal's, as Hill's means of Reuss's and Voigt's bounds, and they give the sound speeds and the Debye temperature. The hydrostatic bulk modulus is a single crystal's, in the limit of zero pressure. The minimum conductivity is Cahill's estimate of what vibrations alone would carry in the same solid fully disordered, at high temperature, and isn't the crystal's.", "An elastically stable crystal can still have unstable vibrations.", "The remaining notes are on the crystal's structure and ground state.", "The gap in r²SCAN is typically 20 to 30% too narrow, by our tests."], "values": {"bulk_modulus_GPa": 157, "shear_modulus_GPa": 97.8, "young_modulus_GPa": 243, "poisson_ratio": 0.24, "elastically_stable": true, "elastic_constants_GPa": {"C11": 251, "C12": 91.3, "C13": 98.1, "C33": 359, "C44": 94.7, "C66": 114}, "density_g_per_cm3": 5.4, "hydrostatic_bulk_modulus_GPa": 155, "bulk_modulus_bounds_GPa": [155, 160], "shear_modulus_bounds_GPa": [96.7, 98.9], "universal_anisotropy_index": 0.14, "bulk_over_shear_modulus": 1.61, "young_moduli_along_x_y_z_GPa": [206, 206, 303], "linear_compressibilities_along_x_y_z_per_TPa": [2.52, 2.52, 1.41], "longitudinal_sound_speed_km_per_s": 7.3, "transverse_sound_speed_km_per_s": 4.26, "mean_sound_speed_km_per_s": 4.72, "debye_temperature_K": 584, "minimum_lattice_thermal_conductivity_W_per_m_K": 1.5}, "measured": ["Measured on SrZrO3 (Pnma): Poisson's ratio 0.25.", "Measured on SrZrO3 (perovskite, Pnma): Young's modulus 170 GPa.", "Measured on SrZrO3 (Pnma): bulk modulus 157 GPa (powder, quoted from McKnight et al. and Knight and Bull).", "Measured on SrZrO3 (Pnma): density 5.45 g/cm³.", "Measured on SrZrO3 (Pnma): density 5.48 g/cm³."], "structure": {"cell": {"a": 5.775, "c": 4.185}, "sites": [["Sr", "2c", 0, 0.5, 0.5], ["Zr", "2a", 0, 0, 0], ["O", "2b", 0, 0, 0.5], ["O", "4g", 0.1941, 0.6941, 0]], "relaxed_in": "r²SCAN", "starting_structure": "a calculated one from the Materials Project"}, "ground_state": {"method": "r²SCAN", "program": "dft", "energy_above_hull_meV_per_atom": 17, "magnetic_order": "none"}, "notes_on_the_results": {"notes": ["The remaining notes are on the crystal's structure and ground state.", "The crystal lies 17 meV per atom above another structure of this formula, a measured one (COD 1528398) in space group Pnma."]}, "run_times": {"this_property": ["r²SCAN relaxation in a fixed cell for the elastic constants, 2 runs (10 atoms, 175 k-points, 3 steps): 8 to 9 s each on 16 vCPUs (AMD EPYC).", "r²SCAN relaxation in a fixed cell for the elastic constants, 2 runs (10 atoms, 175 k-points, 3 steps): 16 to 17 s each on 4 vCPUs (AMD EPYC).", "Together these used 6.7 vCPU-minutes."]}}